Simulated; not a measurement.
{"formula": "PrPd2O4", "space_group": "I4_1/a", "property": "electric field gradients and quadrupole couplings", "method": {"name": "r²SCAN", "program": "our DFT code", "known_error": "In our tests on 74 crystals, none a known magnet or with a U, 83 quadrupole couplings lay typically 10% from the measured ones, but small ones can be far off, and in four salts with nearly degenerate d orbitals Fe's Mössbauer splittings were mostly 1.6 to 3 times too large."}, "notes": ["The gradients are for atoms at rest. Vzz is the tensor's principal value of largest size. A coupling is the size of eQVzz/h, for the isotope's tabulated quadrupole moment Q (Stone, IAEA, INDC(NDS)-0833, 2021).", "The gradients are those of the magnetic state, whose order, uneven filling of the orbitals or slight distortion can give a site a gradient or an asymmetry that the structure's symmetry forbids. Where it makes a site's atoms differ, the largest is given. An NQR line leaves out the hyperfine field of that order, which would split it.", "In our tests on five metals of lanthanides with 4f in the core, each relaxed in both codes, our DFT code's and VASP's gradients at atoms other than the lanthanide and Pt differed by up to a quarter, and small ones and their asymmetries by more.", "Any hyperfine field from the 4f moments of Pr is left out.", "The remaining notes are on the crystal's structure and ground state.", "Pr is calculated as trivalent, with its 4f electrons held in the core, so their moment and levels are left out. Its PAW file is pslibrary's, regenerated with an added f projector that was set by agreement with VASP.", "Without a U, r²SCAN can turn an insulating oxide or halide with moments into a metal.", "r²SCAN can give a metal moments that are too large, or that the real one lacks, and can choose the wrong order."], "caution": "The crystal's structure or ground state is in some doubt; see the notes after the results.", "values": {"sites": {"Pr": {"Vzz_1e21_V_per_m2": null}, "Pd": {"Vzz_1e21_V_per_m2": null}, "O": {"Vzz_1e21_V_per_m2": -9.27, "asymmetry": 0.67, "Vzz_axis": "at 89° to its shortest bond (to Pd)", "isotope": "17O", "quadrupole_coupling_size_MHz": 5.74, "highest_NQR_line_MHz": 1.6}}}, "structure": {"origin_choice": 2, "cell": {"a": 5.904, "c": 10.231}, "sites": [["Pr", "4a", 0, 0.25, 0.125], ["Pd", "8d", 0, 0, 0.5], ["O", "16f", 0.1487, 0.0466, 0.3248]], "relaxed_in": "r²SCAN", "starting_structure": "a calculated one from the Materials Project"}, "ground_state": {"method": "r²SCAN", "program": "our DFT code", "energy_above_hull_meV_per_atom": 0, "magnetic_order_without_4f_moments": "ferromagnetic", "kind_of_order_is_decided_in_this_method": false}, "notes_on_the_results": {"notes": ["In 10²¹ V/m², Vzz comes out as +1.76 (asymmetry 0.00) at Pr. That isn't given as a value, since the 4f electrons are frozen as a round shell, which leaves out their own gradient.", "In 10²¹ V/m², Vzz comes out as −5.09 (asymmetry 0.54) at Pd. That isn't given as a value, since it's what is left of large parts that cancel, on which our codes have disagreed.", "By Löwdin's projections, O's p orbital along the axis of Vzz holds 1.78 electrons, and the two across it 1.58 each on average. These counts move charge from anions to cations, so they compare only between sites with like neighbours, and to about 0.03 electron. In our tests an imbalance of under 0.2 electron followed the gradient poorly.", "The remaining notes are on the crystal's structure and ground state.", "The magnetic order is undecided, since the runs disagree on how the lowest states rank."]}, "run_times": {"this_property": ["Our DFT code, r²SCAN single point with electric field gradients, 2 runs (14 atoms, spin-polarised): 30 s (576 k-points) and 39 s (1,024 k-points) on 16 vCPUs (AMD EPYC).", "Our DFT code, r²SCAN single point (14 atoms, 576 k-points, spin-polarised): 48 s on 16 vCPUs (AMD EPYC).", "Together these used 31 vCPU-minutes."]}}